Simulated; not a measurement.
{"formula": "Bi2Se3", "space_group": "P2_1/m", "property": "electric field gradients and quadrupole couplings", "method": {"name": "r²SCAN+rVV10", "program": "dft", "known_error": "In our tests on 74 crystals, 83 quadrupole couplings of various elements lay typically 10% from the measured ones, and within 25% four times in five, though small ones can be far off."}, "notes": ["The gradients are for atoms at rest. Vzz is the tensor's principal value of largest size. A coupling is the size of eQVzz/h, for the isotope's tabulated quadrupole moment Q (Stone, IAEA, INDC(NDS)-0833, 2021, and for Bi arXiv:2503.19488). A site's number counts its element's sites in the structure's order. The gradients are calculated with harder PAW data than usual, which can change the gradients at elements other than Bi by about a tenth.", "Spin–orbit coupling is left out, which can move the gradients at and beside Bi. In our tests it moved some heavy elements' by next to nothing, and Bi's in Bi₂Se₃ by over half.", "The remaining notes are on the crystal's structure and ground state.", "The ground state's two gaps alone don't show whether spin–orbit coupling has inverted the bands.", "Without spin–orbit coupling, the gap in r²SCAN+rVV10 of a compound of Pb, Bi or Po can be far wider than the real one, as it is in PbTe and Bi₂Te₃.", "With spin–orbit coupling a gap in r²SCAN+rVV10 is usually too narrow, unless the bands are inverted, so it needn't be nearer the real one than the gap without."], "caution": "Some of these results are doubtful; see the notes after them.", "values": {"sites": {"Bi1": {"Vzz_1e21_V_per_m2": 4.61, "asymmetry": 0.99, "isotope": "209Bi", "quadrupole_coupling_size_MHz": 47.0, "highest_NQR_line_MHz": 7.17}, "Bi2": {"Vzz_1e21_V_per_m2": 2.81, "asymmetry": 0.93, "Vzz_axis": "at 56° to its shortest bond (to Se)", "isotope": "209Bi", "quadrupole_coupling_size_MHz": 28.7, "highest_NQR_line_MHz": 4.43}, "Se1": {"Vzz_1e21_V_per_m2": 5.67, "asymmetry": 0.93}, "Se2": {"Vzz_1e21_V_per_m2": 5.06, "asymmetry": 0.89}, "Se3": {"Vzz_1e21_V_per_m2": 6.75, "asymmetry": 0.95}}}, "structure": {"cell": {"a": 7.186, "b": 4.129, "c": 10.518, "beta": 99.43}, "sites": [["Bi", "2e", 0.1417, 0.25, 0.1412], ["Bi", "2e", 0.2668, 0.25, 0.5168], ["Se", "2e", 0.5306, 0.25, 0.3313], ["Se", "2e", 0.7614, 0.25, 0.0248], ["Se", "2e", 0.9483, 0.25, 0.6626]], "relaxed_in": "r²SCAN+rVV10", "starting_structure": "a calculated one from the Open Quantum Materials Database"}, "ground_state": {"method": "r²SCAN+rVV10", "program": "dft", "energy_above_hull_meV_per_atom": 36, "magnetic_order": "none"}, "notes_on_the_results": {"notes": ["By Löwdin's projections, Bi1's p orbital along the axis of Vzz holds 0.74 electrons, and the two across it 0.78 each on average; Bi2's p orbital along the axis of Vzz holds 0.75 electrons, and the two across it 0.77 each on average. These counts move charge from anions to cations, so they compare only between sites with like neighbours, and to about 0.03 electron. In our tests an imbalance of under 0.2 electron followed the gradient poorly.", "Where the asymmetry is near 1, Vzz's sign and axis say little.", "The remaining notes are on the crystal's structure and ground state.", "The crystal lies 36 meV per atom above another structure of this formula, a measured one (COD 9011965) in space group R-3m."]}, "run_times": {"this_property": ["r²SCAN+rVV10 single point with electric field gradients (10 atoms, 144 k-points, 800 eV cutoff): 34 s on 16 vCPUs (AMD EPYC).", "r²SCAN+rVV10 single point (10 atoms, 144 k-points): 19 s on 16 vCPUs (AMD EPYC).", "Together these used 14 vCPU-minutes."]}}